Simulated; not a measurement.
{"formula": "KGaSnSe4", "space_group": "I222", "property": "relaxed structure and ground state", "method": {"name": "rVV10", "program": "VASP 6.6.1", "in_general": "The crystal is relaxed with density functional theory in VASP, a plane-wave PAW code, using rVV10, a nonlocal van der Waals functional, with spin. DFT starts from a learned potential's guess (PET-MAD or PET-OMat) where that lies near the starting structure, and from the starting structure too where the guess goes far. A few collinear magnetic orders are tried wherever a moment survives, and the relaxation keeps the starting symmetry unless such an order lowers it. All this is at 0 K, for perfectly ordered crystals, without zero-point energy, spin–orbit coupling or a Hubbard U. VASP gives the energies, forces and stresses, and our own optimiser moves the atoms and the cell, with the stress corrected for the finite cutoff.", "caveats": ["The real crystal is tetragonal, of the TlSe type, with Ga and Sn mixed on one site and half its K sites empty. This is an ordered model of it, in I222."]}, "values": {"volume_Å3_per_atom": 31.31, "density_g_per_cm3": 4.12, "formation_energy_eV_per_atom": -0.66, "band_gap_eV": 1.25, "least_direct_gap_eV": 1.25, "magnetic_order": "none"}, "structure": {"cell": {"a": 6.554, "b": 8.179, "c": 8.175}, "sites": [["K", "2a", 0, 0, 0], ["Ga", "2c", 0, 0, 0.5], ["Sn", "2d", 0, 0.5, 0], ["Se", "8k", 0.2367, 0.171, 0.6647]], "relaxed_in": "rVV10", "starting_structure": "a guess, made by ordering the partly filled sites of an entry of the Crystallography Open Database", "before_relaxation": {"space_group": "I222", "cell": {"a": 6.403, "b": 8.186, "c": 8.186}, "sites": [["K", "2a", 0, 0, 0], ["Ga", "2c", 0, 0, 0.5], ["Sn", "2d", 0, 0.5, 0], ["Se", "8k", 0.235, 0.1625, 0.6625]]}}, "notes_on_the_results": {"notes": ["Relaxed KGaSnSe₄: space group I222, 7 atoms in the primitive cell, 31.31 Å³ per atom, 4.12 g/cm³", "Neighbours: K has 8 Se (4 at 3.45 and 4 at 3.47 Å). Ga has 4 Se at 2.49 Å [GaSe₄ tetrahedron, angles 103 to 114°]. Sn has 4 Se at 2.60 Å [SnSe₄ tetrahedron, angles 97 to 118°]. Se has 1 Ga at 2.49 Å, 1 Sn at 2.60 Å (Ga–Se–Sn 80°) and 2 K at 3.45 and 3.47 Å. The shortest Ga–Sn distance is 3.28 Å.", "Formation energy: −0.660 eV per atom, from bcc K (space group Im-3m), α-Ga (space group Cmce), grey Sn (space group Fd-3m) and trigonal Se (space group P3_121).", "Magnetism: no moments survive from a start with parallel spins.", "Band gap (rVV10): 1.25 eV, direct, at the zone-boundary point k = (0, 1, 0). Here k is in the reciprocal axes of the conventional cell."]}, "run_times": {"this_calculation": ["The learned potential PET-MAD, first guess at the structure, which DFT may not use (7 atoms): 12 s on 4 vCPUs (AMD EPYC).", "VASP, rVV10 single point, 2 runs (7 atoms): 37 s (3×3×3 k-mesh, spin-polarised, light settings) and 52 s (96 k-points) on 16 vCPUs.", "The learned potential PET-OMat, finite-difference Hessian to precondition DFT's relaxation (7 atoms): 11 s on 4 vCPUs (AMD EPYC).", "VASP, rVV10 relaxation (7 atoms, 3×3×3 k-mesh, 4 steps): 88 s on 16 vCPUs (AMD EPYC).", "VASP, rVV10 single point with band energies (7 atoms, 45 k-points, bands at 65 k-points): 67 s on 16 vCPUs (AMD EPYC).", "Together these used 67 vCPU-minutes."]}}